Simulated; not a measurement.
{"formula": "Y3BiRu4O14", "space_group": "R-3m", "property": "effective masses", "method": {"name": "r²SCAN without spin–orbit coupling or phonons, as the bare bands' conductivity masses, averaged over each edge's carriers at 300 K", "program": "The DFT code and BoltzTraP2 26.3.1", "known_error": "We have no test on magnets or on bands as narrow as its holes', whose masses depend strongly on the functional, and whose real carriers often hop as small polarons."}, "notes": ["A carrier's mass is the harmonic mean over directions.", "The distance to the next band is the least at one k-point, among the states within 0.1 eV of the edge.", "The masses are averaged over magnetic domains.", "Spin–orbit coupling on its heavy atoms can change the masses markedly.", "The moments are held in their order, which a real crystal may have lost at 300 K. Another order, even of nearly the same energy, can halve or double a heavy mass.", "The remaining notes are on the crystal's structure and ground state.", "The magnetic orders were compared without spin–orbit coupling, which is strong on Ru, and can change which is lowest.", "r²SCAN can choose the wrong magnetic order, or give one to a crystal that really has none."], "caution": "Some of these results are doubtful; see the notes after them.", "values": {"electron_mass_mₑ": 2.3, "electron_masses_by_direction_mₑ": {"in the ab plane": 2.7, "along c": 1.8}, "electron_density_of_states_mass_mₑ": 2.4, "effective_density_of_conduction_states_at_300_K_per_cm3": 9.3e+19, "distance_to_the_next_conduction_band_of_its_spin_eV": 0.08, "hole_mass_mₑ": 4.2, "hole_masses_by_direction_mₑ": {"in the ab plane": 4.6, "along c": 3.5}, "hole_density_of_states_mass_mₑ": 3.6, "effective_density_of_valence_states_at_300_K_per_cm3": 1.7e+20, "distance_to_the_next_valence_band_of_its_spin_eV": 0.01}, "structure": {"cell": {"a": 7.222, "c": 17.611}, "sites": [["Y", "9d", 0.5, 0, 0.5], ["Bi", "3a", 0, 0, 0], ["Ru", "3b", 0, 0, 0.5], ["Ru", "9e", 0.5, 0, 0], ["O", "6c", 0, 0, 0.129], ["O", "18h", 0.1377, 0.8623, 0.6956], ["O", "18h", 0.1402, 0.8598, 0.4453]], "relaxed_in": "r²SCAN", "starting_structure": "a calculated one from the Materials Project"}, "ground_state": {"method": "r²SCAN", "program": "dft", "energy_above_hull_meV_per_atom": 4, "magnetic_order": "antiferromagnetic"}, "notes_on_the_results": {"notes": ["The gap of these bands, 0.18 eV, is well under HSE06's, 1.50, but HSE06 can overstate the gaps of such compounds, so either may be the nearer.", "The real crystal may be a metal, without these band edges.", "The magnetic cell is twice as large as the crystal's primitive cell. That folds the bands, so the next band can be the same one, brought from another wavevector.", "The remaining notes are on the crystal's structure and ground state.", "One compound that might be among its lowest competing phases, Bi₁₅Ru₁₆O₅₅ (from the Materials Project, space group Cm, with 172 atoms in its primitive cell), went uncalculated, so the energy above the hull may be too low.", "In its magnetic order, a distortion shifts atoms by up to 0.06 Å, which is averaged out in the structure that is given.", "The ground state's band edges weren't searched for again with spin–orbit coupling, so its gap with that may be too wide.", "Without a U, the gap in r²SCAN of a compound with moments on an open d shell can be several times too narrow."]}, "run_times": {"this_property": ["r²SCAN single point with band energies, 6 runs (44 atoms, 216 k-points, spin-polarised): from 2.6 min (bands at 33 k-points) to 8.5 min (bands at 320 k-points) on 16 vCPUs (AMD EPYC), summing to 35 min.", "BoltzTraP2, band interpolation and Boltzmann transport (44 atoms, 18 bands, 438 irreducible k-points): 16 s on 4 vCPUs (AMD EPYC).", "Together these used 9.2 vCPU-hours."]}}